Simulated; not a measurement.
{"formula": "FeCu3", "space_group": "P4/mmm", "property": "electric field gradients and quadrupole couplings", "method": {"name": "r²SCAN", "program": "dft", "known_error": "In our tests on 74 crystals, none a known magnet or with a U, 83 quadrupole couplings lay typically 10% from the measured ones, but small ones can be far off, and in four salts with nearly degenerate d orbitals Fe's Mössbauer splittings were mostly 1.6 to 3 times too large."}, "notes": ["The gradients are for atoms at rest. Vzz is the tensor's principal value of largest size. A coupling is the size of eQVzz/h, for the isotope's tabulated quadrupole moment Q (Stone, IAEA, INDC(NDS)-0833, 2021). A site's number counts its element's sites in the structure's order.", "The gradients are those of the magnetic state, whose order, uneven filling of the orbitals or slight distortion can give a site a gradient or an asymmetry that the structure's symmetry forbids. Where it makes a site's atoms differ, the largest is given. An NQR line leaves out the hyperfine field of that order, which would split it.", "The remaining notes are on the crystal's structure and ground state.", "r²SCAN puts the magnetic metals Cr, Fe and Co too low in energy beside many of their compounds, so one that has been made can seem unstable, most of all where that element is among its competing phases.", "r²SCAN can give a metal moments that are too large, or that the real one lacks, and can choose the wrong order."], "caution": "Some of these results are doubtful; see the notes after them.", "structure": {"cell": {"a": 2.522, "c": 7.311}, "sites": [["Fe", "1a", 0, 0, 0], ["Cu", "1b", 0, 0, 0.5], ["Cu", "2h", 0.5, 0.5, 0.2542]], "relaxed_in": "r²SCAN", "starting_structure": "a calculated one from the Alexandria database"}, "values": {"sites": {"Fe": {"Vzz_1e21_V_per_m2": 5.76, "asymmetry": 0.0}, "Cu1": {"Vzz_1e21_V_per_m2": 0.63, "asymmetry": 0.0, "Vzz_axis": "along c", "isotope": "63Cu", "quadrupole_coupling_size_MHz": 3.33, "highest_NQR_line_MHz": 1.66}, "Cu2": {"Vzz_1e21_V_per_m2": -0.79, "asymmetry": 0.0, "Vzz_axis": "along c", "isotope": "63Cu", "quadrupole_coupling_size_MHz": 4.22, "highest_NQR_line_MHz": 2.11}}}, "ground_state": {"method": "r²SCAN", "program": "dft", "energy_above_hull_meV_per_atom": 76, "magnetic_order": "antiferromagnetic", "kind_of_order_is_decided_in_this_method": false}, "notes_on_the_results": {"notes": ["At Cu2, a coarser mesh of k-points changes the gradient by 5%.", "By Löwdin's projections, Cu1's d orbitals hold 9.80 electrons, and dxy + dx²−y² − (dxz + dyz)/2 − dz² is 0.00, with z along the axis of Vzz; Cu2's d orbitals hold 9.76 electrons, and dxy + dx²−y² − (dxz + dyz)/2 − dz² is +0.01, with z along the axis of Vzz. These counts move charge from anions to cations, so they compare only between sites with like neighbours, and to about 0.03 electron. A positive imbalance makes Vzz more positive, but uneven p orbitals, which aren't counted, often outweigh it.", "At Fe, a coarser mesh of k-points may change the gradient by up to a quarter, or by 0.04 × 10²¹ V/m² where it is small.", "The remaining notes are on the crystal's structure and ground state.", "The magnetic order is undecided, since the lowest states are too close to rank with confidence."]}, "run_times": {"this_property": ["r²SCAN single point with electric field gradients, 2 runs (8 atoms, spin-polarised): 23 s (1,944 k-points) and 41 s (4,096 k-points) on 16 vCPUs (AMD EPYC).", "r²SCAN single point (8 atoms, 2,166 k-points, spin-polarised): 25 s on 16 vCPUs (AMD EPYC).", "Together these used 24 vCPU-minutes."]}}